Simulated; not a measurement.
{"formula": "Sr2Mg12In7", "space_group": "P-3", "property": "relaxed structure and formation energy", "method": {"name": "r²SCAN", "program": "dft", "known_error": "On alloys and other crystals with few anions or none in our tests, it missed measured formation enthalpies by 0.05 eV per atom and volumes by 1.5% on average. Its competing phases and elements may have used any of our builds. Put on one zero, their energies agreed within 0.13 meV per atom in nine of ten, but about one magnetic run in fifty ended in another state."}, "notes": ["A learned potential took the relaxation's first steps, and DFT finished it. No distortion of lower symmetry was looked for, except any that an order of spins or orbitals brings, so the crystal may be unstable against one.", "The hull is built from a list of measured and predicted phases of these elements, in the same method. Most of those were relaxed by a learned potential and then loosely by DFT, which in a few left the potential's cell as it was.", "The states at the Fermi level are averaged over about 0.1 eV.", "A label such as Mg1 counts that element's sites, in the structure's order.", "The formation energy is relative to fcc Sr (ferromagnetic in r²SCAN, unlike the real metal; the moments lower that metal by about 8 meV per Sr atom), hcp Mg and tetragonal In.", "Our list of phases has no other structure of this formula, so none was compared."], "caution": "Some of these results are doubtful; see the notes after them.", "values": {"formation_energy_eV_per_atom": -0.215, "energy_above_hull_meV_per_atom": 29, "cohesive_energy_eV_per_atom": 2.16, "band_gap_eV": 0.0, "states_at_fermi_level_per_eV_per_atom": 0.48, "unenhanced_sommerfeld_coefficient_mJ_per_K2_per_mol_of_atoms": 1.13, "density_g_per_cm3": 3.88, "volume_Å3_per_atom": 25.89, "magnetic_order": "none", "dimensions_of_bonding": 3, "is_polar": false, "nearest_neighbours_Å": {"Mg–In": 2.93, "Sr–In": 3.52}, "neighbours": {"Sr": "6 In (3 at 3.52 and 3 at 3.54 Å) and 12 Mg at 3.85 to 4.09 Å", "Mg1": "4 In at 2.93 to 2.96 Å, 5 Mg at 3.26 to 3.33 Å and 3 Sr (1 at 3.85, 1 at 3.88 and 1 at 4.01 Å)", "Mg2": "4 In at 2.95 to 3.00 Å, 7 Mg at 3.26 to 3.55 Å and 1 Sr at 4.09 Å", "In1": "6 Mg at 2.95 Å", "In2": "7 Mg at 2.93 to 3.00 Å and 2 Sr at 3.52 and 3.54 Å"}, "lowest_mixture_of_other_formulas": [{"formula": "Mg3In", "space_group": "Pm-3m", "share_of_atoms": 0.571, "formation_energy_eV_per_atom": -0.111, "structure_is_from": "the Materials Project"}, {"formula": "SrMg2In2", "space_group": "I4/mmm", "share_of_atoms": 0.357, "formation_energy_eV_per_atom": -0.382, "structure_is_from": "the Materials Project"}, {"formula": "SrIn2", "space_group": "P6_3/mmc", "share_of_atoms": 0.071, "formation_energy_eV_per_atom": -0.621, "structure_is_from": "the Materials Project"}], "energy_above_that_mixture_meV_per_atom": 29}, "structure": {"cell": {"a": 11.754, "c": 4.545}, "sites": [["Sr", "2d", "1/3", "2/3", 0.2441], ["Mg", "6g", 0.0457, 0.4297, 0.7488], ["Mg", "6g", 0.113, 0.2656, 0.2517], ["In", "1a", 0, 0, 0], ["In", "6g", 0.1288, 0.7113, 0.7476]], "relaxed_in": "r²SCAN", "before_relaxation": {"source": "a calculated one from the Alexandria database", "space_group": "P-3", "cell": {"a": 11.735, "c": 4.632}, "sites": [["Sr", "2d", "1/3", "2/3", 0.2458], ["Mg", "6g", 0.0422, 0.4287, 0.7479], ["Mg", "6g", 0.1145, 0.2679, 0.2576], ["In", "1a", 0, 0, 0], ["In", "6g", 0.1312, 0.7125, 0.7511]]}}, "notes_on_the_results": {"notes": ["In a separate calculation of its elastic constants at 0 K, a strain lowered the structure's energy, so it came out mechanically unstable. These values are for it undistorted.", "The relaxed crystal is itself among the listed phases, one from Alexandria.", "No moments survive from a start with parallel spins."]}, "run_times": {"relaxation_and_ground_state": ["The learned potential PET-MAD, first guess at the structure, which DFT may not use (21 atoms): 12 s on 4 vCPUs (AMD EPYC).", "r²SCAN single point (21 atoms, 20 k-points, spin-polarised): 36 s on 4 vCPUs (AMD EPYC).", "r²SCAN single point, 3 runs (21 atoms): from 8 s (81 k-points, light settings) to 13 s (81 k-points, spin-polarised, light settings) on 16 vCPUs (AMD EPYC), summing to 33 s.", "r²SCAN relaxation, 2 runs (21 atoms): 22 s (81 k-points, 7 steps) and 30 s (192 k-points, 5 steps) on 16 vCPUs (AMD EPYC).", "r²SCAN single point with band energies (21 atoms, 84 k-points, bands at 90 k-points): 23 s on 16 vCPUs (AMD EPYC).", "Together these used 32 vCPU-minutes."]}}